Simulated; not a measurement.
{"formula": "Al5O6(BO3)", "space_group": "Cmc2_1", "property": "Seebeck coefficient against doping and temperature", "of": {"carriers": "electrons"}, "method": {"name": "Boltzmann equation at a constant relaxation time, on r²SCAN's bands with spin–orbit coupling", "program": "The DFT code and BoltzTraP2 26.3.1"}, "notes": ["BoltzTraP2 interpolated the bands from 78 k-points that symmetry leaves distinct, and misses further points near the edges by about 2 meV.", "Each mass is that of one parabolic band with as many electrons and the same conductivity or Seebeck coefficient.", "The values without an axis are for grains of all orientations side by side.", "While one sign of carrier conducts, the coefficient depends on how the relaxation time changes with energy, and not on its length. The second set of values has scattering in proportion to the density of states, which in doped crystals missed measurements by more, nearly always falling short, and sometimes had the wrong sign.", "The highest power factor is sought among the dopings of 10¹⁷ to 10²¹ per cm³ that give the coefficient the carriers' own sign, and leave the Fermi level within 0.5 eV of the gap.", "Doping only moves the Fermi level in the static crystal's bands, which is crude at 10²¹ per cm³. Phonon drag and polarons are left out, and whether the crystal can be so doped or so heated isn't calculated.", "The remaining notes are on the crystal's structure and ground state.", "The gap in r²SCAN is typically 20 to 30% too narrow, by our tests."], "caution": "Some of these results are doubtful; see the notes after them.", "values": {"net_doping_per_cm3": [1e+18, 1e+19, 1e+20, 1e+21], "seebeck_coefficient_microvolt_per_K": {"300 K": [-403, -212, -68, null], "600 K": [-493, -297, -123, null], "900 K": [-546, -350, -166, null]}, "seebeck_coefficient_with_scattering_by_density_of_states_microvolt_per_K": {"300 K": [-354, -170, -45, null], "600 K": [-445, -251, -88, null], "900 K": [-497, -301, -124, null]}, "seebeck_coefficient_by_axis_microvolt_per_K": {"a": {"300 K": [-403, -212, -68, null], "600 K": [-493, -298, -124, null], "900 K": [-546, -350, -166, null]}, "b": {"300 K": [-403, -212, -68, null], "600 K": [-493, -298, -124, null], "900 K": [-546, -350, -166, null]}, "c": {"300 K": [-403, -212, -68, null], "600 K": [-493, -297, -123, null], "900 K": [-546, -349, -166, null]}}, "conductivity_over_relaxation_time_1e18_per_ohm_m_s": {"300 K": [0.056, 0.56, 5.4, null], "600 K": [0.055, 0.55, 5.3, null], "900 K": [0.054, 0.54, 5.2, null]}, "conductivity_over_relaxation_time_by_axis_1e18_per_ohm_m_s": {"a": {"300 K": [0.054, 0.54, 5.2, null], "600 K": [0.053, 0.53, 5.2, null], "900 K": [0.052, 0.52, 5.1, null]}, "b": {"300 K": [0.056, 0.56, 5.4, null], "600 K": [0.055, 0.55, 5.3, null], "900 K": [0.054, 0.53, 5.2, null]}, "c": {"300 K": [0.058, 0.58, 5.6, null], "600 K": [0.057, 0.57, 5.5, null], "900 K": [0.055, 0.55, 5.4, null]}}, "fermi_level_above_the_conduction_band_bottom_eV": {"300 K": [-0.06, 0.01, 0.15, null], "600 K": [-0.17, -0.04, 0.14, null], "900 K": [-0.3, -0.12, 0.11, null]}, "conductivity_mass_in_electron_masses": {"300 K": [0.5, 0.5, 0.52, null], "600 K": [0.51, 0.51, 0.53, null], "900 K": [0.53, 0.53, 0.54, null]}, "seebeck_mass_in_electron_masses": {"300 K": [0.49, 0.5, 0.5, null], "600 K": [0.5, 0.5, 0.5, null], "900 K": [0.5, 0.5, 0.51, null]}, "highest_power_factor_over_relaxation_time_1e10_W_per_m_K2_s": {"300 K": 2.9, "600 K": 8.1, "900 K": 15}, "doping_at_that_power_factor_per_cm3": {"300 K": 3e+19, "600 K": 9e+19, "900 K": 2e+20}, "seebeck_coefficient_at_that_power_factor_microvolt_per_K": {"300 K": -129, "600 K": -133, "900 K": -132}, "gap_of_these_bands_eV": 5.63}, "structure": {"cell": {"a": 5.678, "b": 14.997, "c": 7.698}, "sites": [["Al", "4a", 0, 0.0563, 0.0001], ["Al", "4a", 0, 0.2031, 0.3508], ["Al", "4a", 0, 0.2444, 0], ["Al", "8b", 0.248, 0.116, 0.6844], ["B", "4a", 0, 0.4847, 0.4623], ["O", "4a", 0, 0.0456, 0.6115], ["O", "4a", 0, 0.1478, 0.1473], ["O", "4a", 0, 0.1695, 0.8161], ["O", "4a", 0, 0.3088, 0.2489], ["O", "4a", 0, 0.4536, 0.0911], ["O", "8b", 0.2104, 0.4523, 0.398], ["O", "8b", 0.2428, 0.1903, 0.4843]], "relaxed_in": "r²SCAN", "starting_structure": "a calculated one from the Materials Project"}, "ground_state": {"method": "r²SCAN", "program": "dft", "energy_above_hull_meV_per_atom": 0, "magnetic_order": "none"}, "notes_on_the_results": {"notes": ["The bands have a gap of 5.63 eV, against a gap of 5.63 eV without spin–orbit coupling.", "Within 0.3 eV of their bottom, the conduction bands have minima at Γ (one valley).", "A null Seebeck coefficient at one doping is where the Fermi level would lie over 0.5 eV beyond the gap, which wasn't calculated."], "on_the_method": {"known_error": "In our only tests with gaps over 1 eV in r²SCAN, on three oxides and TiCoSb, whose gaps reach 2.2 eV, it fell short of all 14 measured coefficients, typically by a third."}}, "run_times": {"this_property": ["r²SCAN+SOC single point with band energies, 3 runs (30 atoms, 36 k-points): from 35 s (bands at 25 k-points) to 64 s (bands at 61 k-points) on 16 vCPUs (AMD EPYC), summing to 2.4 min.", "BoltzTraP2, band interpolation and Boltzmann transport (30 atoms, 36 bands, 78 irreducible k-points): 6 s on 4 vCPUs (AMD EPYC).", "BoltzTraP2, band interpolation and search for valleys (30 atoms, 36 bands, 78 irreducible k-points): 2 s on 4 vCPUs (AMD EPYC).", "Together these used 38 vCPU-minutes."]}}